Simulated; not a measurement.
{"film": "amorphous In₂O₃", "defect": "an oxygen vacancy", "method": "Plane-wave PAW DFT in VASP 6.6.1, with the potentials In_d, Ga_d_GW, Zn, O and H, at 450 eV, in a periodic amorphous cell of about 72 metal atoms, made self-consistent at the one k-point (¼, ¼, ¼). Each run begins with a rough one in PBEsol, which in a charged cell gives a BRMIX warning, as it starts from neutral atoms. Every run is a single point at a structure that r²SCAN relaxed in our DFT code, in a cell that a learned potential had quenched. A defect's structure is a minimum from a search about one site. It needn't be the lowest there, nor its charge the stable one. The cell has one defect for about 100 O, and a uniform background cancels any charge. Its O are matched to the perfect film's by the least movement, which also names any vacant site, and a distance from the defect is from the nearest of that site and its H. r²SCAN and LAK are meta-GGAs, and HSE06 is a screened hybrid. A quadrupole coupling, as NMR sees it, is C_Q = eQV_zz/h, where V_zz is the largest principal value in size of the electric field gradient at the nucleus, with the atoms at rest and no spin. η is that tensor's asymmetry, from 0 to 1, and near 1 the sign of C_Q means little. Q is 2.85783 for ²H, −25.58 for ¹⁷O, 772 for ¹¹⁵In, 107 for ⁷¹Ga and 122 for ⁶⁷Zn, in mb (Pyykkö, Mol. Phys. 116, 1328, 2018), the last good to 8%. The cores are frozen, so their polarisation is left out. The atoms described are any H, any hydroxyl's O, the nearest metal to any H on metal and, where electrons are trapped, the nearby metal or pair of metals whose spheres gain most s electrons in r²SCAN. Beside an H, those must also match the metals that hold the electrons in our DFT code. If that leaves no O or no metal, the most changed one is added, which is that within 4 Å whose 1s level the defect moves most, up or down. In, Ga and Zn count as bonded to O within 2.65, 2.35 and 2.5 Å, and to H within 2.45, 2.2 and 2.25, and H to O within 1.3.", "film's_making": "The film is modelled by 7 cubic, periodic and stoichiometric cells of 180 atoms, with no surface and no hydrogen of their own. A learned potential cooled each from a melt, at 30 K/ps from 1,900 to 700 K, at no pressure. Most compositions were cooled more slowly, but those like this one then tend to crystallise. 5 more of this film's cells were dropped for beginning to crystallise. r²SCAN relaxed the cells to zero pressure, though a cube keeps a shear stress of about 1 GPa, and aged them: it put a vacancy (neutral, and +2) or a proton at each O, or a hydride beside each metal atom, relaxed, undid that and relaxed again, and kept any form that was over 0.04 eV lower with no O–O or metal–metal bond. A wider search can still find lower ones. A sputtered or ALD film isn't made so, and its structure may differ.", "known_errors": "Against PySCF's r²SCAN with all electrons in 11 small molecules, the gradients at In, Ga and Zn were on average 10 to 12% too small with the usual potentials, and 2 to 4% with semicore ones, which free the next s and p shells. With either they were about 4% too small at O, and 3% too large at H. In four cells of amorphous InGaZnO₄, semicore potentials raised In's by 10%, Ga's by 9% and Zn's by 4%. No value here is corrected for that. In five defects' cells with the usual potentials, a cutoff of 600 eV or four k-points moved an element's in r²SCAN by under 1% on average. No larger cell was tried, and no second code has repeated a film.", "lab_check": "Against seven measured couplings of Zn, Ga and O in crystalline oxides and hydroxides, r²SCAN's median miss was 20%, which misses our bar of 15%, LAK's 20% and HSE06's 18%. r²SCAN's were 20 to 26% too small at three Ga, 43% at the one Zn, and up to 17% too large at three O. With semicore potentials, which we tried afterwards, its median miss was 18%. We found none at In or H, or in a film.", "series": "Quadrupole couplings: oxygen vacancies in amorphous In₂O₃", "cell": {"name": "cell 2, site 78", "atoms_with_no_defect": "In72 O108", "side_Å": 13.55, "film's_density_g/cm³": 6.77}, "charge": "0", "metals_about_the_vacant_site_in_the_perfect_film": "In3", "atoms_within_4_Å_of_the_defect_or_described_below,_by_their_numbers_in_this_cell,_xyz_in_Å": "the vacant site: 0.00 0.00 0.00; In 28: 0.03 1.17 -0.95; In 23: 0.93 -1.07 1.43; In 69: -1.38 -1.43 -1.07; O 167: -0.25 -2.71 0.41; O 130: 2.42 -1.45 0.04; O 170: -1.40 2.50 -0.18; O 116: -1.59 0.37 -2.41; O 102: -2.80 -0.88 0.37; O 166: 1.60 2.53 -0.65; O 75: -0.51 -0.83 3.03; O 93: 0.94 0.83 -2.94; O 105: 1.97 0.58 2.50; O 147: 0.08 -2.28 -2.37; In 64: 2.47 2.06 1.16; In 38: -2.45 -1.08 2.42; O 178: 0.02 2.65 2.52; In 68: 1.76 -3.07 -1.24; In 37: -2.02 2.70 1.81; In 35: 3.64 -0.37 -1.20", "about_this_form": ["In r²SCAN this form's highest filled level lies over the conduction edge or within 0.3 eV of it, so in a larger cell the band may take its electrons."], "nuclei": [{"nucleus": "¹⁷O of atom 167", "is": "the most changed O within 4 Å", "neighbours_(and_how_many_O_each_metal_has)": "In at 2.11 Å (5 O), In at 2.26 Å (5 O), In at 2.26 Å (5 O), In at 2.62 Å (6 O)", "from_the_defect_Å": 2.75, "in_the_perfect_film": "In at 2.08 Å (5 O), In at 2.28 Å (6 O), In at 2.32 Å (6 O), In at 2.52 Å (6 O)", "moved_from_there_Å": 0.13, "in_the_perfect_film_in_r²SCAN": {"C_Q_MHz": -3.53, "η": 0.34}, "C_Q_MHz": {"r²SCAN": -3.88, "LAK": -3.64, "HSE06": -4.1}, "η": {"r²SCAN": 0.63, "LAK": 0.64, "HSE06": 0.63}}, {"nucleus": "¹¹⁵In of atom 28", "is": "a metal with a share of the trapped electrons", "neighbours": "O at 2.10, 2.11, 2.21 and 2.32 Å; nearest metal In at 2.96 Å", "from_the_defect_Å": 1.51, "in_the_perfect_film": "O at 2.07, 2.07, 2.07, 2.16 and 2.19 Å; nearest metal In at 3.15 Å", "moved_from_there_Å": 0.58, "s_electrons_gained_in_r²SCAN": 0.12, "in_the_perfect_film_in_r²SCAN": {"C_Q_MHz": 176, "η": 0.05}, "C_Q_MHz": {"r²SCAN": 158, "LAK": 149, "HSE06": 159}, "η": {"r²SCAN": 0.24, "LAK": 0.38, "HSE06": 0.3}}], "other_atoms_within_4_Å": {"columns": "the atom (and its neighbours), its distance from the defect in Å, C_Q in MHz in the perfect film in r²SCAN, the same here in r²SCAN, LAK and HSE06, and η here in r²SCAN", "rows": ["In 23 (5 O, was 6 O) 2.01 193 -185 -179 -194 0.72", "In 69 (5 O, was 6 O) 2.26 246 -177 -176 -184 0.73", "O 130 (In3) 2.82 -3.76 4.38 4.07 4.71 0.81", "O 170 (In3) 2.87 4.83 5.36 4.90 5.66 0.18", "O 116 (In4) 2.91 3.73 4.45 4.12 4.70 0.76", "O 102 (In3) 2.95 4.57 5.07 4.70 5.41 0.42", "O 166 (In3) 3.06 5.90 5.97 5.49 6.22 0.55", "O 75 (In4) 3.18 -2.39 -1.96 -1.84 -2.15 0.06", "O 93 (In4) 3.20 -1.93 1.42 1.34 1.40 0.61", "O 105 (In4) 3.23 -3.44 -3.16 -2.97 -3.33 0.89", "O 147 (In4) 3.29 1.51 1.09 1.05 1.09 0.58", "In 64 (4 O, was 5 O) 3.42 300 265 263 280 0.23", "In 38 (5 O) 3.61 -220 -224 -223 -238 0.75", "O 178 (In3, was In4) 3.65 2.70 3.85 3.63 4.07 0.38", "In 68 (6 O) 3.75 323 324 319 340 0.27", "In 37 (6 O, was 5 O) 3.83 -206 -190 -189 -201 0.87", "In 35 (5 O) 3.85 -279 -265 -265 -283 0.27"]}, "run_times": ["r²SCAN ground state, with core levels and field gradients, in VASP, 2 runs (179 to 180 atoms): 548 to 587 s each on 16 vCPUs (AMD EPYC, Intel Xeon).", "LAK ground state, with core levels and field gradients, in VASP (179 atoms): 662 s on 16 vCPUs (Intel Xeon).", "HSE06 ground state, with core levels and field gradients, in VASP (179 atoms): 2,044 s on 16 vCPUs (AMD EPYC)."]}